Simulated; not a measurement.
{"formula": "CaUBr6", "space_group": "C2/c", "property": "electric field gradients and quadrupole couplings", "method": {"name": "r²SCAN+rVV10", "program": "dft", "known_error": "In our tests on 74 crystals, none a known magnet or with a U, 83 quadrupole couplings lay typically 10% from the measured ones, but small ones can be far off, and in four salts with nearly degenerate d orbitals Fe's Mössbauer splittings were mostly 1.6 to 3 times too large."}, "notes": ["The gradients are for atoms at rest. Vzz is the tensor's principal value of largest size. A coupling is the size of eQVzz/h, for the isotope's tabulated quadrupole moment Q (Stone, IAEA, INDC(NDS)-0833, 2021). A site's number counts its element's sites in the structure's order.", "Spin–orbit coupling is left out, which can move the gradients at and beside U. In our tests it moved some heavy elements' by next to nothing, and Bi's in Bi₂Se₃ by over half.", "The gradients are those of the magnetic state, whose order, uneven filling of the orbitals or slight distortion can give a site a gradient or an asymmetry that the structure's symmetry forbids. Where it makes a site's atoms differ, the largest is given. An NQR line leaves out the hyperfine field of that order, which would split it.", "The remaining notes are on the crystal's structure and ground state.", "A partly filled 5f shell has several states in r²SCAN, and a calculation can end in one that is up to 0.1 eV per atom above the lowest, with another gap and another ranking of the magnetic orders.", "The ground state's moments on uranium are the spins alone, without the orbital moments that spin–orbit coupling brings. The real moments on uranium, and their order, may be quite different, or they may vanish.", "r²SCAN puts the filled 5f levels of uranium too high and the empty ones too low, so the real gap may be much wider than r²SCAN's, as it was by 1.5 to 2 eV in our tests of three dioxides.", "With spin–orbit coupling a gap in r²SCAN+rVV10 is usually too narrow, so it needn't be nearer the real one than the gap without.", "r²SCAN+rVV10 can choose the wrong magnetic order, or give one to a crystal that really has none."], "caution": "The crystal's structure or ground state is in some doubt; see the notes after the results.", "structure": {"cell": {"a": 7.174, "b": 12.389, "c": 12.951, "beta": 100.66}, "sites": [["Ca", "4e", 0, 0.0835, 0.25], ["U", "4e", 0, 0.4165, 0.25], ["Br", "8f", 0.1067, 0.2556, 0.1222], ["Br", "8f", 0.1233, 0.425, 0.6259], ["Br", "8f", 0.1393, 0.0791, 0.6242]], "relaxed_in": "r²SCAN+rVV10", "starting_structure": "a guess, made by putting other elements into another crystal's structure, and relaxing or resizing it with learned potentials"}, "values": {"sites": {"Ca": {"Vzz_1e21_V_per_m2": 0.43, "asymmetry": 0.19, "isotope": "43Ca", "quadrupole_coupling_size_MHz": 0.419, "highest_NQR_line_MHz": 0.09}, "U": {"Vzz_1e21_V_per_m2": null}, "Br1": {"Vzz_1e21_V_per_m2": -8.14, "asymmetry": 0.65, "Vzz_axis": "at 88° to its shortest bond (to U)", "isotope": "79Br", "quadrupole_coupling_size_MHz": 60.8, "highest_NQR_line_MHz": 32.4}, "Br2": {"Vzz_1e21_V_per_m2": -8.11, "asymmetry": 0.69, "Vzz_axis": "at 87° to its shortest bond (to U)", "isotope": "79Br", "quadrupole_coupling_size_MHz": 60.5, "highest_NQR_line_MHz": 32.6}, "Br3": {"Vzz_1e21_V_per_m2": -7.96, "asymmetry": 0.72, "Vzz_axis": "at 88° to its shortest bond (to U)", "isotope": "79Br", "quadrupole_coupling_size_MHz": 59.4, "highest_NQR_line_MHz": 32.2}}}, "ground_state": {"method": "r²SCAN+rVV10", "program": "dft", "energy_above_hull_meV_per_atom": 13, "magnetic_order": "ferromagnetic", "kind_of_order_is_decided_in_this_method": false}, "notes_on_the_results": {"notes": ["In 10²¹ V/m², Vzz comes out as +10.9 (asymmetry 0.07) at U. That isn't given as a value, since the f shell may be partly filled, and this calculation can't be relied on for which of its orbitals are filled.", "By Löwdin's projections, Br1's p orbital along the axis of Vzz holds 1.83 electrons, and the two across it 1.74 each on average; Br2's p orbital along the axis of Vzz holds 1.83 electrons, and the two across it 1.74 each on average; Br3's p orbital along the axis of Vzz holds 1.83 electrons, and the two across it 1.75 each on average. These counts move charge from anions to cations, so they compare only between sites with like neighbours, and to about 0.03 electron. In our tests an imbalance of under 0.2 electron followed the gradient poorly.", "The remaining notes are on the crystal's structure and ground state.", "The magnetic order is undecided, since the lowest states are too close to rank with confidence."]}, "run_times": {"this_property": ["r²SCAN+rVV10 single point with electric field gradients (16 atoms, 75 k-points, spin-polarised): 51 s on 16 vCPUs (AMD EPYC).", "r²SCAN+rVV10 single point (16 atoms, 75 k-points, spin-polarised): 77 s on 16 vCPUs (AMD EPYC).", "Together these used 34 vCPU-minutes."]}}